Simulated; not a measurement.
{"formula": "Ba(VO)2(PO4)2", "space_group": "P2_1/c", "property": "altermagnetism and spin splitting", "method": {"name": "r²SCAN+U (U = 1 eV on V)", "program": "dft", "known_error": "Its classing of a given order agreed with a second analysis for all 137 antiferromagnets in our tests, so it is as sure as the calculated order and structure."}, "notes": ["The remaining notes are on the crystal's structure and ground state.", "r²SCAN+U can choose the wrong magnetic order, or give one to a crystal that really has none.", "A U can give moments to a compound with one d electron that really has none, as it does the metal SrVO₃, and VO₂, whose ions really pair."], "values": {"is_altermagnet": false, "largest_spin_moment_within_a_sphere_μB": 0.72, "best_other_order_less_best_altermagnet_meV_per_magnetic_atom": -1.9}, "structure": {"cell": {"a": 5.238, "b": 9.218, "c": 16.266, "beta": 92.77}, "sites": [["Ba", "4e", -0.0026, 0.2037, 0.1825], ["V", "4e", 0.1224, 0.684, 0.5639], ["V", "4e", 0.4567, 0.048, 0.3419], ["P", "4e", 0.3805, 0.094, 0.8299], ["P", "4e", 0.3885, 0.2031, 0.5255], ["O", "4e", 0.1368, 0.0713, 0.8779], ["O", "4e", 0.1511, 0.1958, 0.0248], ["O", "4e", 0.1698, 0.6708, 0.117], ["O", "4e", 0.1952, 0.5223, 0.8027], ["O", "4e", 0.347, 0.5152, 0.2585], ["O", "4e", 0.3553, 0.7141, 0.4728], ["O", "4e", 0.3614, 0.1042, 0.4512], ["O", "4e", 0.3739, 0.5569, 0.6195], ["O", "4e", 0.3746, 0.1239, 0.6091], ["O", "4e", 0.3907, 0.2506, 0.2958]], "relaxed_in": "r²SCAN+U (U = 1 eV on V)", "starting_structure": "a measured one from the Crystallography Open Database"}, "ground_state": {"method": "r²SCAN+U", "program": "dft", "energy_above_hull_meV_per_atom": 6, "magnetic_order": "antiferromagnetic"}, "notes_on_the_results": {"notes": ["In the calculated order, spins are parallel out to 4.15 Å, and opposed in all of the V1–V2 pairs at 4.25 Å and in all of the V2–V2 pairs at 5.22 Å. An element's sites are numbered as they come in the structure. The real crystal's pattern can be another.", "It isn't an altermagnet, since a translation takes one spin's atoms to the other's, which makes the two spins' bands the same at every k-point. Of the orders that were searched, the best altermagnet lies 1.9 meV per V higher. That compares the best order of each sort on the structure and k-points of the search's rougher runs, and so leaves out what each gains by relaxing."]}}